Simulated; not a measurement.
{"formula": "Ba3ThSe7", "space_group": "Imm2", "property": "the gap and the moments in a hybrid functional", "method": {"name": "a hybrid functional, starting from the crystal as relaxed in r²SCAN+rVV10", "program": "dft", "settings": {"hybrid": "r2SCANh"}, "run_in": "r²SCANh", "as_run": ["The DFT code calculated the crystal as relaxed in r²SCAN+rVV10, with no atom moved, in r²SCANh, which has 10% exact exchange at every range, with the rest of exchange and correlation from r²SCAN."], "in_general": "Bands and any moments are made self-consistent in the hybrid from the ground state's magnetic order, with atoms held and without spin–orbit coupling. The less a crystal screens, the more exact exchange it needs. In our tests against 125 nonmagnetic solids' measured gaps, HSE06 was mostly nearer where PBE0 gave under 5 eV, which averaged 0.5 too wide. PBE0 was nearer above. Beyond 6.5 eV both fell short. The DFT code gives the levels and the moments, and our own scripts find the band edges among them."}, "notes": ["The DFT code calculated the crystal as relaxed in r²SCAN+rVV10, with no atom moved, in r²SCANh, which has 10% exact exchange at every range, with the rest of exchange and correlation from r²SCAN."], "structure": {"cell": {"a": 5.825, "b": 12.484, "c": 9.534}, "sites": [["Ba", "2a", 0, 0, 0], ["Ba", "4d", 0, 0.2605, 0.2917], ["Th", "2b", 0, 0.5, 0.9072], ["Se", "2a", 0, 0, 0.3493], ["Se", "4c", 0.2955, 0, 0.699], ["Se", "4d", 0, 0.2664, 0.9479], ["Se", "4d", 0, 0.4046, 0.6113]], "relaxed_in": "r²SCAN+rVV10", "starting_structure": "a calculated one from the Materials Project"}, "values": {"band_gap_by_r²SCANh_in_eV": 1.76}, "notes_on_the_results": {"notes": ["Band gap (r²SCANh): 1.76 eV, indirect, from a point near k = (0.51, 0, 0) to the zone-boundary point k = (0.5, 0.5, 0). At their nearest, the two edges' k-points lie 0.25 Å⁻¹ apart. The least direct gap is 1.77 eV, at a point near k = (0.51, 0, 0). r²SCAN+rVV10's own gap is 1.18 eV, and its least direct gap is 1.19 eV. Here k is in the reciprocal axes of the conventional cell."]}, "run_times": {"this_calculation": ["r²SCANh single point with band energies (11 atoms, 45 k-points, bands at 8 k-points): 44 s on 16 vCPUs (AMD EPYC)."]}}